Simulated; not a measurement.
{"formula": "Sm3(BO3)S3", "space_group": "P-1", "property": "electronic permittivity and Born charges", "method": {"name": "HSE06 perturbation theory, with the ions held, on the structure from r²SCAN", "program": "our DFT code", "known_error": "In our tests of HSE06 on 19 crystals without moments, the electronic permittivity was typically 2% from the measured one, and at worst 35% too low, but no tested crystal had 4f in the core."}, "notes": ["The indices and the reflectance, at normal incidence, hold well below the gap and above the vibrations, and the polarisability is by Clausius and Mossotti's relation. A single permittivity is a mean over directions, and the single index and the reflectance follow from the mean electronic permittivity. The principal indices are listed lowest first, and the birefringence is their spread.", "Tensors have x along a and y in the plane of a and b, and a Born tensor is that of the atom at its site's listed position, with a row for each direction of the field. An element's sites are numbered in the structure's order.", "The structure's stability wasn't tested in HSE06.", "The remaining notes are on the crystal's structure and ground state.", "Sm is calculated as trivalent, with its 4f electrons held in the core, so their moment and levels are left out. Its PAW file is pslibrary's, regenerated with an added f projector that was set by agreement with VASP.", "Sm's empty 4f level may really lie below the conduction band, and narrow the gap.", "The gap in r²SCAN is typically 20 to 30% too narrow, by our tests."], "caution": "Some of these results are doubtful; see the notes after them.", "structure": {"cell": {"a": 4.03, "b": 7.663, "c": 11.272, "alpha": 91.27, "beta": 91.21, "gamma": 90.53}, "sites": [["Sm", "2i", 0.2258, 0.2408, 0.0051], ["Sm", "2i", 0.2302, 0.6302, 0.677], ["Sm", "2i", 0.2636, 0.1397, 0.6481], ["B", "2i", 0.3912, 0.5587, 0.1483], ["O", "2i", 0.2657, 0.6261, 0.0451], ["O", "2i", 0.2787, 0.4017, 0.1892], ["O", "2i", 0.324, 0.365, 0.8027], ["S", "2i", 0.2372, 0.6261, 0.4172], ["S", "2i", 0.2524, 0.9402, 0.8606], ["S", "2i", 0.2535, 0.1159, 0.3949]], "relaxed_in": "r²SCAN", "starting_structure": "a calculated one from the Materials Project"}, "values": {"electronic_permittivity": 5.17, "refractive_index": 2.27, "principal_refractive_indices": [2.238, 2.279, 2.302], "birefringence": 0.064, "reflectance_below_the_gap": 0.151, "electronic_polarisability_Å3_per_formula_unit": 24.1, "electronic_permittivity_tensor": [[5.21, 0.05, 0.04], [0.05, 5.27, -0.02], [0.04, -0.02, 5.02]], "born_charges_e": [{"site": "Sm1", "mean": 4.07, "tensor": [[4.08, 0.01, -0.08], [0.01, 3.9, 0.07], [-0.12, 0, 4.22]]}, {"site": "Sm2", "mean": 4.0, "tensor": [[4.08, -0.09, 0.18], [0.02, 4.26, 0.03], [0.2, 0.11, 3.66]]}, {"site": "Sm3", "mean": 3.79, "tensor": [[3.87, 0.1, 0.03], [0.01, 3.97, -0.14], [0.03, -0.26, 3.52]]}, {"site": "B", "mean": 2.35, "tensor": [[1.81, 0.6, 0.65], [0.74, 2.57, -0.88], [0.89, -0.6, 2.66]]}, {"site": "O1", "mean": -2.35, "tensor": [[-2.47, 0.21, -0.42], [0.22, -2.16, 0.8], [-0.52, 0.8, -2.41]]}, {"site": "O2", "mean": -2.34, "tensor": [[-1.83, -0.34, -0.01], [-0.47, -2.66, -0.01], [-0.03, 0.04, -2.52]]}, {"site": "O3", "mean": -2.25, "tensor": [[-1.87, -0.45, -0.31], [-0.51, -2.23, 0.14], [-0.49, -0.02, -2.65]]}, {"site": "S1", "mean": -2.41, "tensor": [[-2.84, -0.06, -0.09], [-0.09, -2.74, 0.09], [-0.04, -0.04, -1.65]]}, {"site": "S2", "mean": -2.38, "tensor": [[-1.85, -0.06, 0.05], [0.01, -2.26, -0.06], [0.12, -0.1, -3.02]]}, {"site": "S3", "mean": -2.48, "tensor": [[-2.98, 0.07, -0.01], [0.08, -2.65, -0.04], [-0.05, 0.07, -1.8]]}]}, "ground_state": {"method": "r²SCAN", "program": "our DFT code", "energy_above_hull_meV_per_atom": 0, "magnetic_order_without_4f_moments": "none"}, "notes_on_the_results": {"notes": ["The field's k-mesh was a little too coarse. So HSE06's response is corrected by two thirds of the change that r²SCAN shows from that mesh to a converged one, since HSE06's electronic permittivity changed by about that share in our tests. Uncorrected, the mean electronic permittivity is 5.10."]}, "run_times": {"this_property": ["Our DFT code, HSE06 single point (20 atoms, 16 k-points): 2.4 min on 16 vCPUs (AMD EPYC).", "Our DFT code, HSE06 DFPT permittivity and Born charges with their ground state (20 atoms, 16 k-points): 17 min on 16 vCPUs (AMD EPYC).", "Our DFT code, r²SCAN DFPT permittivity and Born charges with their ground state, 2 runs (20 atoms): 67 s (16 k-points) and 5.5 min (48 k-points, 240-point k-mesh for the field's response in a reduced basis) on 16 vCPUs (AMD EPYC).", "Together these used 6.9 vCPU-hours."]}}